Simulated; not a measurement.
{"what": "Modifying a surface, as before an etch: OH replaced by F, on a rearranged form of hydroxylated tetragonal SrTiO₃(001), SrO-ended, with OH that bridge two Sr and lattice OH", "coverage": "8 exchanges in the cell, which is 6.6 per nm², or 2 for each (1×1) cell of the unreconstructed face (a tetragonal cell, with twice the cubic one's area)", "series": "The coverage changes, through 1, 2, 4, 6 and 8 in the cell.", "method": "Plane-wave PAW DFT in our DFT code, with a smooth cutoff centred on 570 eV, a Γ-centred 2×2 mesh, a dipole correction, and Gaussian smearing of 0.02 eV, extrapolated to zero. Slabs and gases were relaxed in r²SCAN+rVV10. RPBE, rev-vdW-DF2 and HSE06 are single points on the r²SCAN+rVV10 structures and lattice, and of those only rev-vdW-DF2 has dispersion. The cell keeps the untreated lattice, so a modified layer can be strained. Energies have no zero-point, thermal or spin–orbit terms, and none is a barrier. Each slab's energy had a search for lower electronic states, spin-polarised ones included (a lighter one in HSE06). Each gas is the lowest of a few shapes, in each functional's own lowest spin, which needn't be the measured ground state.", "starting_surface": "Sr₂₄Ti₁₆H₁₆O₆₄, over 121.1 Å². The slab was cut from the bulk crystal, with 5 planes, of which the lowest 2 are held. Water was split on it, at places that were sought with the learned potential PET-MAD and ranked in r²SCAN+rVV10. Its back has the same ending, which is held too. This slab is the plain cut of the crystal's low-temperature form, and leaves out any reconstruction of the real face. Its octahedra have turned to tilt mainly about an axis in the plane, unlike the bare slab's. Its indices are the cubic cell's. All that, and any count in its name, describes the surface as it was first made. A further search with nothing added, on learned potentials and then in DFT, found a rearranged form, which is the start here. Its energy against the first, in eV a cell, is -0.54 in r²SCAN+rVV10, -0.67 in RPBE and -0.52 in rev-vdW-DF2. Back bonds broken: none. New ones: none. A real surface needn't have this form.", "search": "Basin hopping with short anneals, on the learned potentials PET-MAD-XS and PET-MAD-S (1.6), which have no spin, tried 12,088 structures, with the added atoms on the surface, in its bonds and beneath it. From the lowest, 400 more were tried on another learned potential. The lowest from a search that began on the surface as it was first made was a start and a candidate too. The lowest structures with other added elements were also tried here, first on a learned potential. The surface's own atoms could move, but none was added or lost beyond the exchange, which fixes only the net composition. A structure didn't count if a molecule had come off (but for a hydride that hydrogen bonds hold), if two like added atoms had bonded, if one lay among the held atoms, or if it stood over 6 Å above the starting top. DFT calculated 22 of them and relaxed 18, with PET-MAD-S choosing the optimiser's steps. The lowest in this cell needn't be the real surface's form, nor one that it can reach.", "known_errors": "This surface's values haven't been checked against measurements. On elemental metals, r²SCAN+rVV10 overbound 14 measured adatoms by a mean 12% of their bonds (0.41 eV), and RPBE erred by 5%. Against nine measured enthalpies of reactions among main-group gases, the bare electronic energies were off by a mean 2% (0.16 eV) in r²SCAN+rVV10, 8% in RPBE, 5% in rev-vdW-DF2 and 2% in HSE06. Against four of tungsten's fluorides, which also lack spin–orbit coupling, r²SCAN+rVV10 overbound by a mean 7% (0.9 eV). Removal energies haven't been checked against measurements, and aren't etch rates. They can jump by several eV between coverages, with how well the hole heals. Of about 1,600 whose remaining atoms another calculation also reached, a fifth were over 10% lower with the rest in its lowest known form. RPBE's removal energies can be far below the others'. In one test each on Si, TiN and HfO₂, relaxing the slabs in RPBE at its own volume raised them by 1, 5 and 19% (up to 0.65 eV), which closed under a fifth of that difference. A second search, twice as hard and from another seed, ended over 0.05 eV a cell above or below the first in 3 of 78 plain overlayers, and in 33 of 76 rebuilt layers. Those 33 differed by a median 3% of the mean reaction energy (0.04 eV), and four by over 10%. On the same structures and one k-point, VASP differed from our DFT code by a mean 0.7% in both 173 reaction energies (0.01 eV) and 100 removal energies (0.03 eV).", "lowest_structure_in_r²SCAN+rVV10": "The added atoms lie on the surface, and break none of its back bonds.", "reaction_energies_eV (negative is downhill)": [{"reaction": "OH(surface) + HF(g) → F(surface) + H₂O(g)", "mean_from_the_starting_surface": {"r²SCAN+rVV10": -0.62, "RPBE": -0.74, "rev-vdW-DF2": -0.59, "HSE06": -0.65}, "methods_on_its_sign": "they agree", "mean_from_6_to_8_in_the_cell": {"r²SCAN+rVV10": -0.47, "RPBE": -0.69, "rev-vdW-DF2": -0.46, "HSE06": -0.5}}, {"reaction": "OH(surface) + 1/2 F₂(g) → F(surface) + 1/2 O₂(g) + 1/2 H₂(g)", "mean_from_the_starting_surface": {"r²SCAN+rVV10": -0.95, "RPBE": -1.08, "rev-vdW-DF2": -0.88, "HSE06": -0.94}, "methods_on_its_sign": "they agree"}], "taking_off_an_atom": {"about": "The energy to take one atom of the surface into the gas, alone or with ligands from within 5 Å. PET-MAD-S ranked up to 12 unlike atoms that have enough within that reach, mostly with only their own and the nearest others, and DFT relaxed what the easiest of those left behind. That had no further search, so each value is an upper bound on its reaction's energy in this cell. A lone atom was taken from a modified site. Bonds and moves are net changes, since a like atom can drop into the hole. Only these products were tried.", "from_this_surface": [{"leaves_as": "SrF₂(g)", "its_unpaired_electrons_in_r²SCAN+rVV10": 0, "energy_eV": {"r²SCAN+rVV10": 4.39, "RPBE": 2.79, "rev-vdW-DF2": 3.92, "HSE06": 3.59}, "methods_on_the_sign": "they agree", "bonds_cut": {"Sr–O": 3, "Sr–F": 4}, "net_bonds_gained_by_the_rest": {"Sr–O": 1, "Sr–F": 1}, "its_ligands": "It had 2 of its 2 ligands, but by the net change it left 1 of those behind, and took 1 from other atoms.", "atoms_tried": 1, "largest_move_of_the_rest_Å": 0.63}, {"leaves_as": "TiF₄(g)", "its_unpaired_electrons_in_r²SCAN+rVV10": 0, "energy_eV": {"r²SCAN+rVV10": 8.74, "RPBE": 6.5, "rev-vdW-DF2": 7.95, "HSE06": 7.68}, "methods_on_the_sign": "they agree", "bonds_cut": {"Sr–F": 8, "Ti–O": 5}, "net_bonds_gained_by_the_rest": {"Sr–O": 4, "Sr–F": -2}, "its_ligands": "It had 1 of its 4 ligands, and took 3 from other atoms.", "atoms_tried": 1, "largest_move_of_the_rest_Å": 0.62}]}, "the_modified_layer": {"about": "All in r²SCAN+rVV10, as means over each group. For the surface's own atoms, two numbers are the values before and after the modification. Bonds are judged by distance. A back bond joins two of the starting surface's atoms, other than H and terminal groups, and counts as broken once it's 25% longer or another atom has gone into it. ICOHP (more negative for a stronger covalent bond, and not a bond energy) and the bond order ICOBI come from our DFT code's own, still provisional projection, and compare only between bonds of the same elements. Bader's charges are left out where their basins are in doubt. Löwdin's depend on the projection, and show only trends. An H on an anion can lie near enough to Sr to count as bonded to it, here and in the removals, which is only a contact.", "added_atoms": [{"atoms": "4 F, bonded to 2 Sr", "height_over_those_Å": 1.43, "Bader_charge_e": -0.85, "Löwdin_charge_e": -0.81, "F–Sr": {"length_Å": 2.338, "ICOHP_eV": -1.28, "ICOBI": 0.15}}, {"atoms": "4 F, bonded to 2 Sr and 1 Ti", "height_over_those_Å": 0.69, "Bader_charge_e": -0.84, "Löwdin_charge_e": -0.69, "F–Ti": {"length_Å": 2.127, "ICOHP_eV": -2.43, "ICOBI": 0.27}, "F–Sr": {"length_Å": 2.555, "ICOHP_eV": -0.69, "ICOBI": 0.07}}], "lowest_and_highest_added_atom_over_the_starting_top_Å": [-2.51, -1.07], "mean_distance_to_the_nearest_like_added_atom_Å": {"F": 2.69}, "the_surface's_atoms": [{"atoms": "8 Sr, bonded to 2 F of the added atoms", "rise_Å": 0.09, "Bader_charge_e": [1.63, 1.66], "change_of_Löwdin_charge_e": 0.03, "back_bonds_an_atom": {"before": 6.0, "kept": 4.0, "lost_in_the_exchange": 2.0}, "kept_back_bonds": {"to": "O", "length_Å": [2.634, 2.654], "ICOHP_eV": [-0.66, -0.63], "ICOBI": [0.084, 0.082]}}, {"atoms": "4 Ti, bonded to 1 F of the added atoms", "rise_Å": -0.03, "Bader_charge_e": [2.33, 2.32], "change_of_Löwdin_charge_e": 0.01, "back_bonds_an_atom": {"before": 6.0, "kept": 5.0, "lost_in_the_exchange": 1.0}, "kept_back_bonds": {"to": "O", "length_Å": [1.93, 1.928], "ICOHP_eV": [-4.83, -4.9], "ICOBI": [0.715, 0.737]}}], "broken_back_bonds_in_the_cell": 0}, "levels_eV": {"about": "The edges are the highest filled and lowest empty levels on the mesh, from the vacuum over the top face. The whole slab's are often states of its untreated back, so the upper half's take only levels with a third or more of their weight above about the starting slab's middle, and can jump by 1 eV or more as a level crosses that share. They are a thin slab's, which may be surface states, and aren't the bulk's ionisation energy or electron affinity.", "edges": {"r²SCAN+rVV10": {"before": {"whole_slab": [-4.96, -2.39], "upper_half": [-4.97, -2.39]}, "after": {"whole_slab": [-6.39, -3.88], "upper_half": [-6.39, -3.77]}}, "HSE06": {"before": {"whole_slab": [-5.65, -1.96], "upper_half": [-5.66, -1.96]}, "after": {"whole_slab": [-7.13, -3.48], "upper_half": [-7.13, -3.37]}}}, "rise_of_the_vacuum_level_over_the_held_atoms'_potential": {"r²SCAN+rVV10": 1.51, "RPBE": 1.44, "rev-vdW-DF2": 1.49, "HSE06": 1.55}}, "other_structures": {"others_that_r²SCAN+rVV10_relaxed_to_within_0.01_to_0.2_eV_a_cell": 3, "some_with_other_sites_or_bonds (which needn't be the next lowest)": [{"r²SCAN+rVV10_energy_above_this_one_eV_a_cell": 0.17, "added_atoms": "4 F bonded to 2 Sr; 2 F bonded to 4 Sr and 1 Ti; 1 F bonded to 2 Sr and 1 Ti; 1 F bonded to 3 Sr and 1 Ti. Broken bonds of the surface's own: 4. New ones: 1."}]}, "structure": {"about": "Relaxed in r²SCAN+rVV10, in Cartesian Å, and without its 68 deepest atoms.", "cell": [[11.005, 0.0, 0.0], [0.0, 11.005, 0.0], [0.0, 0.0, 32.0]], "added": ["F 1.44 4.02 13.82", "F 6.94 9.53 13.82", "F 1.31 9.74 13.82", "F 6.81 4.23 13.82", "F 3.08 2.45 12.38", "F 10.67 0.30 12.38", "F 8.58 7.95 12.38", "F 5.17 5.80 12.38"], "others": ["Sr 2.64 5.44 12.40", "Sr 0.11 8.31 12.40", "Sr 8.14 10.95 12.40", "Sr 5.61 2.81 12.40", "Sr 0.03 2.83 12.38", "Sr 5.54 8.34 12.38", "Sr 2.72 10.92 12.38", "Sr 8.22 5.42 12.38", "O 2.96 8.01 12.29", "O 8.47 2.51 12.29", "O 5.29 0.24 12.29", "O 10.79 5.75 12.29", "O 1.36 9.65 10.66", "O 6.89 9.61 10.66", "O 1.39 4.11 10.66", "O 6.86 4.15 10.66", "O 1.38 1.38 10.56", "O 6.88 6.88 10.56", "O 9.63 9.63 10.53", "O 4.12 4.13 10.53", "Ti 10.97 5.55 10.52", "Ti 2.79 8.21 10.52", "Ti 5.46 0.04 10.52", "Ti 8.29 2.71 10.52", "O 4.12 9.63 10.39", "O 9.63 4.13 10.39", "O 6.88 1.38 10.36", "O 1.38 6.88 10.36", "Ti 11.00 0.00 10.30", "Ti 8.26 8.25 10.30", "Ti 5.50 5.50 10.30", "Ti 2.75 2.75 10.30", "O 4.11 1.39 10.11", "O 9.65 1.36 10.11", "O 9.61 6.89 10.11", "O 4.15 6.87 10.11"]}, "beyond_DFT": {"method": "The RPA is exact exchange and the random-phase approximation's correlation on PBEsol's orbitals, in our DFT code, as single points without spin on the r²SCAN+rVV10 structures, and rSE adds renormalised single excitations. The slabs have one shifted k-point, or 2×2 where that needed a large correction, and 10 Å or more of vacuum, and the response a cutoff of 200 eV, with our DFT code's own corrections for the mesh and that cutoff. A 2×2 mesh moved three such energies by at most 2%, and six with large corrections by 1 to 22% (about 0.02 eV at most). 400 eV moved three on Si(100) by about 1%. These values haven't been checked against measurements.", "k_mesh": "1×1", "reaction": "OH(surface) + HF(g) → F(surface) + H₂O(g)", "mean_from_the_starting_surface_eV": {"RPA": -0.6, "RPA+rSE": -0.62}, "doubts": ["rSE may overbind on a metal with an empty d shell: against 13 measured adsorptions on TiO₂ it did so by a mean 29% (0.23 eV), where the plain RPA erred by 8%."]}, "run_times": ["r²SCAN+rVV10 relaxation of the starting surface in our DFT code, with other functionals' single points, 2 runs (120 atoms): 995 to 2,414 s each on 16 vCPUs (Intel Xeon).", "r²SCAN+rVV10 relaxations of a gas in our DFT code, with other functionals' single points, 7 runs (2 to 5 atoms): 29 to 1,851 s each on 8 vCPUs (AMD EPYC, Intel Xeon).", "relaxations with the treatment undone, on the learned potential PET-MAD-S (1.6): 135 s on 16 vCPUs (AMD EPYC).", "HSE06 single points in our DFT code, from r²SCAN+rVV10's states, 2 runs (112 to 120 atoms): 66 to 130 s each on one H100.", "basin hopping on the learned potentials PET-MAD-XS and PET-MAD-S (1.6), 3 runs (112 atoms): 2,132 to 3,666 s each on 16 vCPUs (AMD EPYC, Intel Xeon).", "random changes to structures, with no calculation, 2 runs: 9 to 10 s each on 4 vCPUs (Intel Xeon).", "relaxations with a learned potential, and not DFT, 4 runs (112 atoms): 2 to 26 s each on one shared H100.", "r²SCAN+rVV10 relaxations of a coverage's candidates in our DFT code, with other functionals' single points (112 atoms): 3,865 s on 16 vCPUs (AMD EPYC).", "r²SCAN+rVV10 relaxations of the surfaces that products leave behind, in our DFT code, with other functionals' single points (109 atoms): 1,588 s on 16 vCPUs (AMD EPYC).", "the RPA on PBEsol's orbitals, in our DFT code, 3 runs (3 to 120 atoms): 14 to 73 s each on one H100.", "the RPA on PBEsol's orbitals, in our DFT code (2 atoms): 10 s on one H200."]}